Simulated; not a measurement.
{"formula": "KBeVSe3", "space_group": "Cmcm", "property": "effective masses", "method": {"name": "r²SCAN without spin–orbit coupling or phonons, as the bare bands' conductivity masses, averaged over each edge's carriers at 300 K", "program": "The DFT code and BoltzTraP2 26.3.1", "known_error": "We have no test on magnets, whose masses depend strongly on the functional."}, "notes": ["A carrier's mass is the harmonic mean over directions.", "The distance to the next band is the least at one k-point, among the states within 0.1 eV of the edge.", "The moments are held in their order, which a real crystal may have lost at 300 K. Another order, even of nearly the same energy, can halve or double a heavy mass.", "Coordinates of k are in the reciprocal axes of the conventional cell.", "The remaining notes are on the crystal's structure and ground state.", "r²SCAN can choose the wrong magnetic order, or give one to a crystal that really has none."], "caution": "Some of these results are doubtful; see the notes after them.", "structure": {"cell": {"a": 3.7, "b": 14.665, "c": 10.001}, "sites": [["K", "4c", 0, 0.2562, 0.25], ["Be", "4c", 0, 0.5332, 0.25], ["V", "4a", 0, 0, 0], ["Se", "4c", 0, 0.9415, 0.25], ["Se", "8f", 0, 0.3849, 0.5617]], "relaxed_in": "r²SCAN", "starting_structure": "a calculated one from the Open Quantum Materials Database"}, "values": {"electron_mass_mₑ": 1.5, "electron_masses_by_direction_mₑ": {"along a": 0.55, "along b": 11, "along c": 14}, "electron_density_of_states_mass_mₑ": 2.9, "effective_density_of_conduction_states_at_300_K_per_cm3": 1.2e+20, "conduction_bottom_at": "zone-boundary point k = (0, 1, 0)", "distance_to_the_next_conduction_band_of_its_spin_eV": 1.0, "hole_mass_mₑ": 1.1, "hole_masses_by_direction_mₑ": {"along a": 0.45, "along c": 2.4, "along b": 7.7}, "hole_density_of_states_mass_mₑ": 2.3, "effective_density_of_valence_states_at_300_K_per_cm3": 8.5e+19, "valence_top_at": "zone-boundary point k = (0, 0, 0.5)", "distance_to_the_next_valence_band_of_its_spin_eV": 0.09}, "ground_state": {"method": "r²SCAN", "program": "dft", "energy_above_hull_meV_per_atom": 16, "magnetic_order": "antiferromagnetic", "kind_of_order_is_decided_in_this_method": false}, "notes_on_the_results": {"notes": ["HSE06 puts the valence top at Γ, so the holes' masses may differ from these.", "The gap of these bands, 0.32 eV, is well under HSE06's, 1.17, but HSE06 can overstate the gaps of such compounds, so either may be the nearer.", "The real crystal may be a metal, without these band edges.", "The remaining notes are on the crystal's structure and ground state.", "The magnetic order is undecided, since the lowest states are too close to rank with confidence.", "The gap depends on the order: in r²SCAN and on the same k-points, another state, with a net moment of 2.0 μB per formula unit, has a gap that is 0.17 eV narrower.", "Without a U, the gap in r²SCAN of a compound with moments on an open d shell can be several times too narrow."]}, "run_times": {"this_property": ["r²SCAN single point with band energies, 6 runs (12 atoms, 540 k-points, spin-polarised): from 51 s (bands at 56 k-points) to 95 s (bands at 320 k-points) on 16 vCPUs (Intel Xeon), summing to 7.6 min.", "BoltzTraP2, band interpolation and Boltzmann transport (12 atoms, 10 bands, 747 irreducible k-points): 27 s on 4 vCPUs (Intel Xeon).", "Together these used 2.1 vCPU-hours."]}}